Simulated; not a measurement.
{"formula": "Rh2MnGe", "space_group": "Fm-3m", "property": "relaxed structure and ground state", "method": {"name": "r²SCAN+D3", "program": "dft", "in_general": "The crystal is relaxed with density functional theory in a plane-wave PAW code, using r²SCAN+D3, with spin. That is r²SCAN, a meta-GGA functional, with the D3(BJ) correction for dispersion forces. DFT starts from a learned potential's guess (PET-MAD or PET-OMat) where that lies near the starting structure, and from the starting structure too where the guess goes far. A few collinear magnetic orders are tried wherever a moment survives, and the relaxation keeps the starting symmetry unless such an order lowers it. All this is at 0 K, for perfectly ordered crystals, without zero-point energy, spin–orbit coupling or a Hubbard U. D3 adds an attraction between pairs of atoms, whose strength goes by their elements and their numbers of neighbours. It is used with Becke–Johnson damping and without its three-body term. D4 has one, but its pair terms differ too, since they depend on charges and have other fitted numbers. In the binding between layers, chains or molecules, that difference outweighed the triples in about half of 38 crystals that we compared. For some elements the pairs' strength can change abruptly with the number of neighbours, which put steps of up to 75 meV per atom in the energies of their measured crystals as we scaled the cells. Such steps turned up with Cr, Mn, Fe, Co, Ni, Ge, Mo, Tc, Ru, Pd, In, Sn, W, Re, Tl and Pb, though seldom with some of them.", "caveats": ["In our tests, without D3, r²SCAN made most magnetic metals' net moments too large, a few by over half. A weak moment can be several times too large, and even a large one may not be real."]}, "notes": ["In our tests, without D3, r²SCAN made most magnetic metals' net moments too large, a few by over half. A weak moment can be several times too large, and even a large one may not be real.", "The dispersion term of r²SCAN+D3 can change abruptly with an atom's number of neighbours. As we scaled measured crystals' cells, this put steps of up to 75 meV per atom in the energies of some with Mn, and of up to 5 meV per atom in the energies of some with Ge. We didn't check this crystal or its elements' references for such a step. One could make its cell and energy wrong."], "structure": {"cell": {"a": 6.009}, "sites": [["Rh", "8c", 0.25, 0.25, 0.25], ["Mn", "4a", 0, 0, 0], ["Ge", "4b", 0.5, 0.5, 0.5]], "relaxed_in": "r²SCAN+D3", "starting_structure": "a calculated one from the Materials Project", "before_relaxation": {"space_group": "Fm-3m", "cell": {"a": 6.041}, "sites": [["Rh", "8c", 0.25, 0.25, 0.25], ["Mn", "4a", 0, 0, 0], ["Ge", "4b", 0.5, 0.5, 0.5]]}}, "values": {"volume_Å3_per_atom": 13.56, "density_g_per_cm3": 10.2, "formation_energy_eV_per_atom": -0.605, "band_gap_eV": 0.0, "magnetic_order": "ferromagnetic", "net_spin_moment_μB_per_formula_unit": 5.01, "largest_atomic_spin_moment_μB": 3.85}, "notes_on_the_results": {"notes": ["Relaxed Rh₂MnGe: space group Fm-3m, 4 atoms in the primitive cell, 13.56 Å³ per atom, 10.20 g/cm³", "Neighbours: Rh has 4 Ge at 2.60 Å, 4 Mn at 2.60 Å and 6 Rh at 3.00 Å. Mn has 8 Rh at 2.60 Å and 6 Ge at 3.00 Å. Ge has 8 Rh at 2.60 Å and 6 Mn at 3.00 Å.", "Formation energy: −0.605 eV per atom, from fcc Rh (space group Fm-3m), antiferromagnetic δ-Mn (space group Im-3m, not its usual form) and Ge (space group Fd-3m).", "Magnetism: ferromagnetic, with a net moment of 5.01 μB per formula unit (μ₀M = 1.076 T). The moments within atomic spheres, whose radii are about 0.4 of each atom's shortest bond and so grow with it, are Rh 0.55, Mn 3.85 μB.", "This is the lowest state found from six collinear starts. On the structure relaxed from parallel spins, rougher runs with fewer k-points give the states these energies in meV per Mn, by the share of Mn–Mn pairs that are opposed: parallel, 0; 1/4 at 4.25 Å and half at 6.01 Å, +99; 2/3 at 4.25 Å and 1/3 at 6.01 Å, +137; half at 4.25 Å and all at 6.01 Å, +149. With each relaxed and with the full k-points, the best other state of this shape lies 152 meV per Mn higher. One opposed order ends in a cell of another shape, which differs from this one by a strain of up to 9%, and lies 57 meV per Mn above this state. That isn't a coupling of the spins, and isn't counted as one. An order that turns over less often, as with two layers up and two down, or unevenly, as with one spin in four, lies closer to parallel spins, at +99 meV per Mn in the rougher runs, but isn't counted as the best other state. At least one more order whose period is longer than the shortest in its direction lies closer too, and isn't counted either. The list leaves out further states, from +152 up.", "Band gap (r²SCAN+D3): none, so it is a metal. The density of states at the Fermi level, averaged over about 0.1 eV, is 0.28 per eV per atom. Its spin polarisation is 82%, in favour of the majority spin."]}, "run_times": {"this_calculation": ["r²SCAN+D3 single point, 9 runs (spin-polarised): from 7 s (4 atoms, 1,024 k-points, light settings) to 35 s (16 atoms, 216 k-points, light settings) on 4 vCPUs (Intel Xeon), summing to 2.5 min.", "r²SCAN+D3 single point (16 atoms, 256 k-points, spin-polarised, light settings): 7 s on 16 vCPUs (AMD EPYC).", "r²SCAN+D3 relaxation (4 atoms, 9×9×9 k-mesh, spin-polarised, 5 steps): 15 s on 4 vCPUs (Intel Xeon).", "r²SCAN+D3 relaxation, 4 runs (spin-polarised): from 6 s (4 atoms, 16×16×16 k-mesh, 4 steps) to 11 s (8 atoms, 384 k-points, 5 steps) on 16 vCPUs (AMD EPYC), summing to 32 s.", "r²SCAN+D3 single point (4 atoms, 9×9×9 k-mesh, spin-polarised, light settings): 10 s on 4 vCPUs (Intel Xeon).", "r²SCAN+D3 single point with band energies (4 atoms, 16×16×16 k-mesh, bands at 145 k-points, spin-polarised): 21 s on 4 vCPUs (Intel Xeon).", "s-dftd3, D3 dispersion energies at several volumes (4 atoms): 1 s on 4 vCPUs (Intel Xeon).", "Together these used 24 vCPU-minutes."]}}